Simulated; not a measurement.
{"formula": "NiPdSi2", "space_group": "P2_1/m", "property": "dilute substitutional solute", "of": {"solute": "Mo"}, "method": {"name": "r²SCAN supercell, relaxed in a fixed cell and corrected for its strain", "program": "dft", "known_error": "In pure non-magnetic metals, plain r²SCAN missed 22 measured heats of solution by 0.13 eV on average and up to 0.5, 32 changes of volume by 0.6 Å³ and up to 3.8, with transition metals' the worst, and 18 bindings with a vacancy by 0.07 eV and up to 0.2, and all three heats at saturation were 0.3 to 0.7 eV too high; no compound was checked."}, "notes": ["One atom of Mo took the place of one of Ni or Pd or Si in a supercell of 64 atoms that repeats every 10.4 Å, and the atoms were relaxed in the fixed cell. Each of four unlike sites was calculated.", "No site between the atoms was calculated. Each relaxation kept its starting symmetry, so a lower form with less would have been missed. Zero-point motion and the entropy of vibrations are left out.", "An element's sites are numbered in the order in which the structure lists them."], "caution": "The crystal's structure or ground state is in some doubt; see the notes after the results.", "values": {"replaces": "Ni", "heat_of_solution_from_its_element_eV": 0.02, "chemical_potential_of_the_replaced_atom_for_that_heat_from_its_element_eV": -0.87, "heat_of_solution_at_saturation_eV": 1.25, "change_of_volume_Å3_per_solute_atom": 6.8}, "structure": {"cell": {"a": 5.359, "b": 3.41, "c": 5.86, "beta": 90.45}, "sites": [["Ni", "2e", 0.0071, 0.25, 0.3098], ["Pd", "2e", 0.5031, 0.25, 0.1958], ["Si", "2e", 0.1587, 0.25, 0.9208], ["Si", "2e", 0.704, 0.25, 0.578]], "relaxed_in": "r²SCAN", "starting_structure": "an ordered model of a disordered alloy, made by putting other elements into a structure from the Materials Project or the Crystallography Open Database and relaxing it with the learned potential PET-OMat"}, "ground_state": {"method": "r²SCAN", "program": "dft", "energy_above_hull_meV_per_atom": 38, "magnetic_order": "none"}, "notes_on_the_results": {"notes": ["Its heat of solution on Ni is 0.02 eV, counted from bcc Mo (space group Im-3m). That is for the growth of the host that favours the solute most, with a chemical potential, counted from the element at 0 K, of −0.87 eV for Ni, in equilibrium with solid NiSi₂ from the Materials Project and solid Pd₂Si from the Materials Project. It would be 0.25 eV on Pd, 2.31 eV on Si1 and 3.27 eV on Si2, in the growth that favours each. At saturation the heat on Ni is 1.25 eV, with chemical potentials, counted from the elements at 0 K, of −1.23 eV for Mo and −0.87 eV for Ni, in equilibrium with solid Pd₂Si from the Materials Project, solid NiPdSi (structure by analogy) and solid MoSi₂ from the Materials Project. That heat depends on how stable solid NiPdSi really is, for which only a predicted structure was used. The higher that is, the less dissolves. The host lies 38 meV per atom above its competing phases, which set the chemical potentials. Its own atoms' are on average that much higher, and one element's may be several times that, which would shift the heats.", "Relaxing moves the nearest atoms: 6 Si by 0.08 Å outwards on average. By the cell's stress and the host's bulk modulus, each atom of Mo would swell the crystal by 6.8 Å³, or 51% of a mean atom's volume. For the fixed cell's strain, 0.02 eV has been taken off its energy there. The Mo has next to no moment.", "The remaining notes are on the crystal's structure and ground state.", "Another structure of this formula, one from the Materials Project in space group Pmc2_1, lies 9 meV per atom below the crystal."]}, "run_times": {"this_property": ["Choice of a supercell: 2 s on 16 vCPUs (AMD EPYC).", "r²SCAN single point, 11 runs: from 14 s (8 atoms, 1,440 k-points) to 8.9 min (64 atoms, 180 k-points, spin-polarised) on 16 vCPUs (AMD EPYC), summing to 29 min.", "r²SCAN relaxation in a fixed cell, 9 runs (64 atoms, 3×3×3 k-mesh): from 62 s (5 steps) to 3.6 min (spin-polarised, 6 steps) on 16 vCPUs (AMD EPYC), summing to 16 min.", "Together these used 12 vCPU-hours.", "Its runs, timed or not, include those on the perfect crystal, but not any shared ones behind its elements' energies and its competing phases."]}}